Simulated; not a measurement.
{"formula": "Ag14ZnAl", "space_group": "Amm2", "property": "orbital make-up of the electronic states", "method": {"name": "r²SCAN, with Löwdin's projections of the states", "program": "our DFT code", "known_error": "In our tests on 61 crystals, our DFT code and VASP agreed within 0.05 eV on a centre and 1 point on a share nine times in ten, but another choice of orbitals often changes a share by 10 to 60% of itself, and typically moves a centre by 0.1 eV, or by 0.3 for an early metal's d and 0.7 for a metal's p."}, "notes": ["Our DFT code projects the states on free atoms' orbitals, made orthogonal by Löwdin's method, and our own script averages over energy, so counts and shares are approximate.", "A shell's centre is the mean energy of the middle 80% of its filled states, over all its element's atoms, and its marks are the means around their 10% and 90% points. Its count includes its share of the bonds, so a formally empty shell has one too.", "In our tests against measurement (in arXiv:1505.05245 and arXiv:2007.11150), r²SCAN put the d states of Zn and Cd 1.6 to 3.2 eV too high.", "Energies are from the Fermi level, and states are counted down to −12 eV, or −17 for Zn 3d and Al 3p. A shell may have gaps between its marks, so its centre is a mean and needn't be a level. Weight in a distant band can pull a mark far out, and the centre too.", "Densities of states are of both spins, and are converged to about 5%, except beside narrow peaks and in dips. Those at the Fermi level are averaged over about 0.1 eV, so beside a steep edge they take in its tail."], "caution": "Some of these results are doubtful; see the notes after them.", "values": {"filled_shells": {"Ag 4d": {"electrons_per_atom": 9.9, "centre_eV": -4.92, "lower_mark_eV": -6.3, "upper_mark_eV": -3.6}, "Zn 3d": {"electrons_per_atom": 10.0, "centre_eV": -7.69, "lower_mark_eV": -7.8, "upper_mark_eV": -7.1}, "Al 3p": {"electrons_per_atom": 2.8, "centre_eV": -3.43, "lower_mark_eV": -6.8, "upper_mark_eV": -0.5}}, "states_at_the_fermi_level_per_eV_per_atom": 0.32, "mean_states_per_eV_per_atom_in_ranges_from_the_fermi_level": {"−1.5 to 0 eV": 0.26, "−0.3 to 0 eV": 0.27, "0 to 0.3 eV": 0.28, "0 to 1.5 eV": 0.26}, "shares_at_the_fermi_level_percent": {"Ag 4d": 13, "Al 3p": 13, "the rest": 74}, "states_at_the_fermi_level_per_eV_per_atom_of_its_element": {"Ag 4d": 0.048, "Zn 3d": 0.007, "Al 3p": 0.65}}, "structure": {"cell": {"a": 9.418, "b": 5.837, "c": 9.871}, "sites": [["Ag", "2a", 0, 0, 0], ["Ag", "2a", 0, 0, 0.5004], ["Ag", "4c", 0.2494, 0, 0.1715], ["Ag", "4c", 0.2504, 0, 0.6718], ["Ag", "4d", 0, 0.2497, 0.7521], ["Ag", "4e", 0.5, 0.2499, 0.0971], ["Ag", "8f", 0.2583, 0.2501, 0.9194], ["Zn", "2b", 0.5, 0, 0.3453], ["Al", "2b", 0.5, 0, 0.8446]], "relaxed_in": "r²SCAN", "starting_structure": "a calculated one from the Alexandria database"}, "ground_state": {"method": "r²SCAN", "program": "our DFT code", "energy_above_hull_meV_per_atom": 21, "magnetic_order": "none"}, "notes_on_the_results": {"notes": ["Within 1.5 eV of the Fermi level the density of states, per eV and atom and averaged over about 0.1 eV, is highest (0.32) at the Fermi level. Within 1.5 eV of the Fermi level it is lowest (0.23) at +1.20 eV.", "The rest of the states lies in shells that aren't named, such as most elements' outer s, or in no orbital, as between the atoms. At the Fermi level it is so large that the named shells are a poor description. Most metals' empty p shells aren't projected on, so their neighbours' counts and shares take in part of that weight."]}, "run_times": {"this_property": ["Our DFT code, r²SCAN single point with density of states (16 atoms, 196 k-points, 1,183-point k-mesh for the density of states): 58 s on 16 vCPUs (AMD EPYC)."]}}